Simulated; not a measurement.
{"formula": "Zr8Sn4CN3", "space_group": "P-3m1", "property": "electric field gradients and quadrupole couplings", "method": {"name": "r²SCAN", "program": "dft", "known_error": "In our tests on 74 crystals, 83 quadrupole couplings of various elements lay typically 10% from the measured ones, and within 25% four times in five, though small ones can be far off."}, "notes": ["Spin–orbit coupling is left out, which can move the gradients at and beside Sn. In our tests it moved some heavy elements' by next to nothing, and Bi's in Bi₂Se₃ by over half."], "caution": "Some of these results are doubtful; see the notes after them.", "values": {"sites": null}, "structure": {"cell": {"a": 3.323, "c": 29.271}, "sites": [["Zr", "2d", "1/3", "2/3", 0.0432], ["Zr", "2d", "1/3", "2/3", 0.2081], ["Zr", "2d", "1/3", "2/3", 0.5425], ["Zr", "2d", "1/3", "2/3", 0.7068], ["Sn", "2d", "1/3", "2/3", 0.3753], ["Sn", "2d", "1/3", "2/3", 0.874], ["C", "1a", 0, 0, 0], ["N", "1b", 0, 0, 0.5], ["N", "2c", 0, 0, 0.2505]], "relaxed_in": "r²SCAN", "starting_structure": "a calculated one, made by putting other elements into a structure from the Materials Project or the Crystallography Open Database and relaxing it with the learned potential PET-OMat"}, "ground_state": {"method": "r²SCAN", "program": "dft", "energy_above_hull_meV_per_atom": 43, "magnetic_order": "none"}, "notes_on_the_results": {"notes": ["The gradients are for atoms at rest. Vzz is the tensor's principal value of largest size, in 10²¹ V/m², and η its asymmetry. C_Q is the size of eQVzz/h, for ¹⁴N, which has spin 1 and Q = +20.44 mb (Stone, IAEA, INDC(NDS)-0833, 2021). A site's number counts its element's sites in the structure's order. None is given as a value, since a gradient at N didn't settle.", "At N1, Vzz = −0.069 along c and η = 0, so ¹⁴N has C_Q = 0.034 MHz and its highest NQR line at 0.026 MHz. A coarser mesh of k-points changes it by 19%.", "The gradient at N2 didn't settle, since its Vzz of about −0.10 changes by 0.06 on a coarser mesh of k-points.", "By Löwdin's projections, N1's p orbital along the axis of Vzz holds 1.39 electrons, and the two across it 1.38 each on average. These counts move charge from anions to cations, so they compare only between sites with like neighbours, and to about 0.03 electron. In our tests an imbalance of under 0.2 electron followed the gradient poorly.", "Vzz at other sites: Zr1 +3.68, Zr2 +2.04, Zr3 +2.26, Zr4 +2.20, Sn1 −27.3, Sn2 −29.0, C +0.23.", "At another element's site that isn't called unsure, a coarser mesh of k-points may change the gradient by up to a quarter, or by 0.04 × 10²¹ V/m² where it is small."]}, "run_times": {"this_property": ["r²SCAN single point with electric field gradients, 2 runs (16 atoms): 13 s (441 k-points) and 18 s (900 k-points) on 16 vCPUs (AMD EPYC).", "r²SCAN single point (16 atoms, 441 k-points): 20 s on 16 vCPUs (AMD EPYC).", "Together these used 14 vCPU-minutes."]}}